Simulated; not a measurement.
{"formula": "KBa3IrO6", "space_group": "R-3c", "property": "effective masses", "method": {"name": "r²SCAN without spin–orbit coupling or phonons, as the bare bands' conductivity masses, averaged over each edge's carriers at 300 K", "program": "The DFT code and BoltzTraP2 26.3.1"}, "notes": ["A carrier's mass is the harmonic mean over directions.", "The distance to the next band is the least at one k-point, among the states within 0.1 eV of the edge.", "The masses are averaged over magnetic domains.", "Spin–orbit coupling on its heavy atoms can change the masses markedly.", "The moments are held in their order, which a real crystal may have lost at 300 K. Another order, even of nearly the same energy, can halve or double a heavy mass.", "The remaining notes are on the crystal's structure and ground state.", "With spin–orbit coupling a gap in r²SCAN is usually too narrow, so it needn't be nearer the real one than the gap without.", "The magnetic orders were compared without spin–orbit coupling, which is strong on Ir, and can change which is lowest.", "r²SCAN can choose the wrong magnetic order, or give one to a crystal that really has none."], "caution": "Some of these results are doubtful; see the notes after them.", "structure": {"cell": {"a": 10.089, "c": 12.678}, "sites": [["K", "6a", 0, 0, 0.25], ["Ba", "18e", 0.3595, 0, 0.25], ["Ir", "6b", 0, 0, 0], ["O", "36f", 0.0185, 0.1721, 0.4095]], "relaxed_in": "r²SCAN", "starting_structure": "a guess, made by putting other elements into another crystal's structure, and relaxing or resizing it with learned potentials"}, "values": {"electron_mass_mₑ": 17, "electron_masses_by_direction_mₑ": {"in the ab plane": 14, "along c": 33}, "electron_density_of_states_mass_mₑ": 17, "effective_density_of_conduction_states_at_300_K_per_cm3": 1.8e+21, "distance_to_the_next_conduction_band_of_its_spin_eV": 0.0, "hole_mass_mₑ": 15, "hole_masses_by_direction_mₑ": {"in the ab plane": 14, "along c": 16}, "hole_density_of_states_mass_mₑ": 13, "effective_density_of_valence_states_at_300_K_per_cm3": 1.1e+21, "distance_to_the_next_valence_band_of_its_spin_eV": 0.0}, "ground_state": {"method": "r²SCAN", "program": "dft", "energy_above_hull_meV_per_atom": 0, "magnetic_order": "antiferromagnetic"}, "notes_on_the_results": {"notes": ["Two bands of one spin meet at the conduction bottom, to within 5 meV.", "The gap of these bands, 0.38 eV, is well under HSE06's, 1.58, but HSE06 can overstate the gaps of such compounds, so either may be the nearer.", "The real crystal may be a metal, without these band edges.", "The magnetic cell is twice as large as the crystal's primitive cell. That folds the bands, so the next band can be the same one, brought from another wavevector.", "The remaining notes are on the crystal's structure and ground state.", "In its magnetic order, a distortion strains the crystal by up to 0.3% and shifts atoms by up to 0.06 Å, which is averaged out in the structure that is given.", "The ground state's band edges weren't searched for again with spin–orbit coupling, so its gap with that may be too wide.", "Without a U, the gap in r²SCAN of a compound with moments on an open d shell can be several times too narrow.", "By the formula's charges, its Ir has four 5d electrons, and in an octahedron spin–orbit coupling usually leaves such an ion with no moment (J = 0). So the real crystal may well have no moments on Ir, and no order of them. In our tests K₂OsBr₆ and Ba₂YIrO₆ kept their moments even with the coupling, though both are really non-magnetic (Warzanowski et al., doi:10.1103/PhysRevB.108.125120, 2023; and Hammerath et al., arXiv:1707.06027, 2017)."], "on_the_method": {"known_error": "We have no test on magnets or on bands as narrow as its electrons' and holes', whose masses depend strongly on the functional, and whose real carriers often hop as small polarons."}}, "run_times": {"this_property": ["r²SCAN single point with band energies, 6 runs (44 atoms, 128 k-points, spin-polarised): from 54 s (bands at 26 k-points) to 12 min (bands at 320 k-points) on 16 vCPUs, summing to 32 min.", "BoltzTraP2, band interpolation and Boltzmann transport (44 atoms, 16 bands, 330 irreducible k-points): 5 s on 4 vCPUs (AMD EPYC).", "Together these used 8.4 vCPU-hours."]}}